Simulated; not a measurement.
{"formula": "Sr2GaRhO5", "space_group": "Cmc2_1", "property": "refractive index and optical absorption", "method": {"name": "r²SCAN by independent particles, moved to HSE06's gap, without excitons, local fields, phonons or spin–orbit coupling", "program": "dft", "known_error": "In our tests on 54 crystals with direct gaps over 1.2 eV, it missed the refractive index measured below the gap by 3% on average, while Abbe numbers were about a quarter too high, and absorption near the edge was often only half the measured."}, "notes": ["If this gap lies between the filled and the empty d levels of Rh, excitations within that shell can absorb light far below it.", "The onsets share the error of HSE06's gap. In our tests on 13 compounds of Ru, Rh or Os without moments, to which it gave under 2.3 eV, HSE06's gap was always wider than the measured one, by 0.35 eV on average.", "The remaining notes are on the crystal's structure and ground state.", "In our tests on compounds of Rh, Ir, Pd, Pt or Au with oxygen or a halogen, the gap in r²SCAN was typically 30 to 50% narrower than HSE06's, which may itself be too wide."], "structure": {"cell": {"a": 3.309, "b": 13.297, "c": 10.473}, "sites": [["Sr", "4a", 0, 0.1047, 0], ["Sr", "4a", 0, 0.1464, 0.3796], ["Ga", "4a", 0, 0.4719, 0.229], ["Rh", "4a", 0, 0.2128, 0.6626], ["O", "4a", 0, 0.0589, 0.6473], ["O", "4a", 0, 0.2814, 0.0399], ["O", "4a", 0, 0.3177, 0.2811], ["O", "4a", 0, 0.3775, 0.6805], ["O", "4a", 0, 0.4936, 0.8974]], "relaxed_in": "r²SCAN", "starting_structure": "a calculated one from the Alexandria database"}, "values": {"refractive_index_at_long_wavelengths": 2.13, "electronic_permittivity": 4.53, "refractive_index_at_589_nm": 2.21, "refractive_index_at_589_nm_by_polarisation": {"along a": 2.33, "along b": 2.21, "along c": 2.08}, "birefringence_at_long_wavelengths": 0.197, "birefringence_at_589_nm": 0.246, "abbe_number": 17, "onset_of_direct_absorption_at_1_per_μm_eV": 3.23, "onset_above_band_gap_eV": 0.19, "onset_of_direct_absorption_at_10_per_μm_eV": 3.68, "direct_absorption_at_589_nm_per_μm": 0, "efficiency_of_an_ideal_solar_cell_0.5_μm_thick_by_direct_absorption_percent": 2.6}, "ground_state": {"method": "r²SCAN", "program": "dft", "energy_above_hull_meV_per_atom": 46, "magnetic_order": "none"}, "notes_on_the_results": {"notes": ["Every transition is moved up by 1.41 eV, which makes the least direct gap 3.07 eV, as in HSE06. The band gap in HSE06 is 3.04 eV, and without phonons nothing is absorbed between the two.", "The transition across r²SCAN's least direct gap, at Γ, is forbidden or nearly so: its Kane energy 2|p|²/m is under 0.01 eV. The first transition at that point whose mean Kane energy is 1 eV or more lies 1.73 eV higher.", "The polarisations' onsets lie close together: their spread, from where one reaches 1 per μm to where all do, is 0.03 eV.", "Up to 10 eV, the mean ε₂, smoothed by 0.1 eV, has peaks of 2.4 at 4.1 eV and 5.7 at 6.0 eV.", "Sunlight (AM1.5G) offers 1.7 mA/cm² above the band gap of 3.04 eV, of which a film 500 nm thick on a mirror, with no reflection at its front, absorbs 1.0. With only the radiative loss of a perfect absorber with that gap, a film's efficiency would be 2.6%."]}, "run_times": {"this_property": ["HSE06 single point with band energies (18 atoms, 81 k-points, bands at 7 k-points): 65 s on 16 vCPUs (AMD EPYC).", "r²SCAN single point with independent-particle optics, 2 runs (18 atoms, 96 k-points): 46 s (1 k-point for the optics, 56 empty bands) and 8.7 min (82 empty bands, k·p interpolation between the k-points) on 4 vCPUs (AMD EPYC).", "Together these used 55 vCPU-minutes."]}}